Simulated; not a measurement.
{"formula": "AgAsS", "space_group": "Pnma", "property": "refractive index and optical absorption", "method": {"name": "r²SCAN by independent particles, moved to HSE06's gap, without excitons, local fields, phonons or spin–orbit coupling", "program": "dft", "known_error": "In our tests on 54 crystals with direct gaps over 1.2 eV, it missed the refractive index measured below the gap by 3% on average, while Abbe numbers were about a quarter too high, and absorption near the edge was often only half the measured."}, "notes": ["The onsets share the error of HSE06's gap. In our tests on 80 compounds of Cu or Ag, HSE06 missed the measured gap by 0.35 eV on average, and was usually too narrow.", "The remaining notes are on the crystal's structure and ground state.", "r²SCAN puts Cu's and Ag's filled d levels too high, so such a compound's gap is typically 0.6 to 1.1 eV too narrow, and can close."], "caution": "Some of these results are doubtful; see the notes after them.", "values": {"refractive_index_at_long_wavelengths": 3.2, "electronic_permittivity": 10.2, "refractive_index_at_589_nm": 3.19, "refractive_index_at_589_nm_by_polarisation": {"along a": 3.34, "along b": 3.0, "along c": 3.24}, "birefringence_at_long_wavelengths": 0.239, "birefringence_at_589_nm": 0.343, "abbe_number": null, "onset_of_direct_absorption_at_1_per_μm_eV": 0.85, "onset_above_band_gap_eV": 0.25, "onset_of_direct_absorption_at_10_per_μm_eV": 1.42, "direct_absorption_at_589_nm_per_μm": 14, "efficiency_of_an_ideal_solar_cell_0.5_μm_thick_by_direct_absorption_percent": 16.1}, "structure": {"cell": {"a": 12.024, "b": 3.862, "c": 6.052}, "sites": [["Ag", "4c", 0.165, 0.25, 0.0661], ["As", "4c", 0.0105, 0.25, 0.3649], ["S", "4c", 0.343, 0.25, 0.2902]], "relaxed_in": "r²SCAN", "starting_structure": "a calculated one from the Materials Project"}, "ground_state": {"method": "r²SCAN", "program": "dft", "energy_above_hull_meV_per_atom": 17, "magnetic_order": "none"}, "notes_on_the_results": {"notes": ["Every transition is moved up by 0.50 eV, which makes the least direct gap 0.72 eV, as in HSE06. The band gap in HSE06 is 0.60 eV, and without phonons nothing is absorbed between the two.", "The transition across r²SCAN's least direct gap, at Γ, is forbidden or nearly so: its Kane energy 2|p|²/m is under 0.01 eV. The first transition at that point whose mean Kane energy is 1 eV or more lies 0.09 eV higher.", "Some polarisation reaches 1 per μm at 0.81 eV, and at 1.20 eV all of them do, a spread of 0.39 eV. By axis, it is first reached at 1.20 eV along a, 0.81 eV along b and 1.07 eV along c.", "Up to 8 eV, the mean ε₂, smoothed, has peaks of 9.4 at 3.3 eV and 7.2 at 7.9 eV.", "Light of 589 nm lies above the direct gap, so the index there is the real part of a complex one, which we haven't tested and which can change fast with the wavelength. The mean index rises by 0.0511 from 656 to 486 nm, for an Abbe number of 42.9, which doesn't count, since the crystal absorbs at or near those wavelengths.", "The mean indices, the absorption, its onsets and the efficiency are from n and k averaged over the three principal polarisations, whose permittivities are the eigenvalues of the complex tensor. The electronic permittivity is the mean of those eigenvalues in the static limit, and so needn't be the mean index squared. At 589 nm the three polarisations have indices of 3.00, 3.24 and 3.34, and coefficients 4πk/λ of 11, 14 and 18 per μm. Where the polarisations differ much, a real film or powder can be far from their mean, depending on its grains' size and orientation.", "Sunlight (AM1.5G) offers 62.1 mA/cm² above the band gap of 0.60 eV, of which a film 500 nm thick on a mirror, with no reflection at its front, absorbs 53.0. With only the radiative loss of a perfect absorber with that gap, a film's efficiency would be 16.1%. That is as uncertain as the absorption near the edge.", "The shift exceeds the gap that it corrects, so the strength of the absorption near the edge is uncertain."]}, "run_times": {"this_property": ["HSE06 single point with band energies, 2 runs (12 atoms, 64 k-points): 61 s (bands at 1 k-point) and 2.1 min (bands at 4 k-points) on 16 vCPUs (AMD EPYC).", "HSE06 single point (12 atoms, 64 k-points): 91 s on 16 vCPUs (AMD EPYC).", "r²SCAN single point with independent-particle optics, 2 runs (12 atoms, 112 k-points): 17 s (1 k-point for the optics, 16 empty bands) and 16 min (53 empty bands) on 4 vCPUs (AMD EPYC).", "Together these used 2.3 vCPU-hours."]}}